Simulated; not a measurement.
{"formula": "Ce2Te4O11Cl2", "space_group": "P-1", "property": "orbital make-up of the electronic states", "method": {"name": "r²SCAN, with Löwdin's projections of the states", "program": "our DFT code", "known_error": "In our tests on 61 crystals, our DFT code and VASP agreed within 0.05 eV on a centre and 1 point on a share nine times in ten, but another choice of orbitals often changes a share by 10 to 60% of itself, and typically moves a centre by 0.1 eV, or by 0.3 for an early metal's d and 0.7 for a metal's p."}, "notes": ["Our DFT code projects the states on free atoms' orbitals, made orthogonal by Löwdin's method, and our own script averages over energy, so counts and shares are approximate.", "A shell's centre is the mean energy of the middle 80% of its filled states, over all its element's atoms, and its marks are the means around their 10% and 90% points. Its count includes its share of the bonds, so a formally empty shell has one too.", "What a shell has below the lowest energy that is counted, as in the 2s bands of N, O and F, is left out, so its count can be short.", "Energies are from the valence-band top, and states are counted down to −12 eV, or −17 for Te 5s. A shell may have gaps between its marks, so its centre is a mean and needn't be a level. Weight in a distant band can pull a mark far out, and the centre too.", "The shares of the highest filled and the lowest empty state are means over any states that are degenerate with them. Those within 0.3 eV can differ, since a flatter band nearby can outweigh that state.", "The rest of the states lies in shells that aren't named, such as most elements' outer s, or in no orbital, as between the atoms. Most metals' empty p shells aren't projected on, so their neighbours' counts and shares take in part of that weight.", "The d shell of Ce is wide enough to take in part of the neighbours' states, so its weight in the filled states can be too high.", "These states are calculated without spin–orbit coupling, which would split Ce 4f and Te 5p.", "The remaining notes are on the crystal's structure and ground state.", "The gap in r²SCAN is typically 20 to 30% too narrow, by our tests.", "With spin–orbit coupling a gap in r²SCAN is usually too narrow, so it needn't be nearer the real one than the gap without."], "caution": "The crystal's structure or ground state is in some doubt; see the notes after the results.", "structure": {"cell": {"a": 8.168, "b": 9.762, "c": 10.615, "alpha": 109.41, "beta": 108.99, "gamma": 98.22}, "sites": [["Ce", "2i", 0.1185, 0.3898, 0.3815], ["Ce", "2i", 0.3791, 0.1179, 0.1132], ["Te", "2i", 0.0364, 0.7392, 0.0475], ["Te", "2i", 0.2453, 0.9841, 0.6935], ["Te", "2i", 0.3005, 0.4648, 0.7605], ["Te", "2i", 0.4922, 0.234, 0.5021], ["Cl", "2i", 0.1343, 0.9019, 0.3922], ["Cl", "2i", 0.3935, 0.6192, 0.1222], ["O", "2i", 0.0087, 0.3532, 0.1507], ["O", "2i", 0.0653, 0.8193, 0.653], ["O", "2i", 0.1018, 0.4908, 0.6192], ["O", "2i", 0.1562, 0.175, 0.9742], ["O", "2i", 0.2113, 0.9121, 0.0911], ["O", "2i", 0.3255, 0.2418, 0.3322], ["O", "2i", 0.3265, 0.5932, 0.4395], ["O", "2i", 0.3392, 0.3633, 0.5879], ["O", "2i", 0.3819, 0.0036, 0.8874], ["O", "2i", 0.4216, 0.884, 0.6562], ["O", "2i", 0.4437, 0.6574, 0.8214]], "relaxed_in": "r²SCAN", "starting_structure": "a measured one from the Crystallography Open Database"}, "values": {"filled_shells": {"Ce 5d": {"electrons_per_atom": 1.4, "centre_eV": -3.21, "lower_mark_eV": -5.9, "upper_mark_eV": -1.4}, "Ce 4f": {"electrons_per_atom": 0.9, "centre_eV": -1.77, "lower_mark_eV": -4.0, "upper_mark_eV": -0.7}, "Te 5s": {"electrons_per_atom": 1.4, "centre_eV": -8.15, "lower_mark_eV": -11.7, "upper_mark_eV": -1.1}, "Te 5p": {"electrons_per_atom": 1.9, "centre_eV": -4.06, "lower_mark_eV": -6.1, "upper_mark_eV": -1.3}, "Cl 3p": {"electrons_per_atom": 5.6, "centre_eV": -1.02, "lower_mark_eV": -2.9, "upper_mark_eV": -0.4}, "O 2p": {"electrons_per_atom": 4.8, "centre_eV": -2.43, "lower_mark_eV": -5.4, "upper_mark_eV": -0.9}}, "shares_within_0.3_eV_of_the_valence_band_top_percent": {"Cl 3p": 42, "O 2p": 33, "Te 5s": 10, "Te 5p": 9, "Ce 4f": 3, "Ce 5d": 1, "the rest": 3}, "shares_within_0.3_eV_of_the_conduction_band_bottom_percent": {"Ce 4f": 96, "O 2p": 3, "Te 5p": 1, "the rest": 1}, "shares_of_the_highest_filled_state_percent": {"Cl 3p": 42, "O 2p": 32, "Te 5s": 11, "Te 5p": 8, "Ce 4f": 4, "the rest": 3}, "shares_of_the_lowest_empty_state_percent": {"Ce 4f": 99}}, "ground_state": {"method": "r²SCAN", "program": "our DFT code", "energy_above_hull_meV_per_atom": 0, "magnetic_order": "none"}, "notes_on_the_results": {"notes": ["The remaining notes are on the crystal's structure and ground state.", "The ground state's band edges weren't searched for again with spin–orbit coupling, so its gap with that may be too wide."]}, "run_times": {"this_property": ["Our DFT code, r²SCAN single point with density of states (38 atoms, 36 k-points, 336-point k-mesh for the density of states): 5.5 min on 16 vCPUs (AMD EPYC)."]}}